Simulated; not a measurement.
{"formula": "C14H20CaO2", "space_group": "Fdd2", "property": "refractive index and optical absorption", "method": {"name": "r²SCAN+rVV10 by independent particles, moved to HSE06's gap, without excitons, local fields, phonons or spin–orbit coupling", "program": "dft", "known_error": "In our tests on three crystals of molecules or rare-gas atoms the refractive index was 6 to 9% too high, partly because their relaxed cells are denser than the measured ones."}, "notes": ["The onsets rest on HSE06's gap, which is too narrow in such crystals, and leave out excitons, which lower a real edge and so take back much of that error, or reverse it. In our two tests, that gap lay 0.3 and 0.4 eV above the measured edge of absorption.", "The remaining notes are on the crystal's structure and ground state.", "In a crystal of molecules, the gap in r²SCAN+rVV10 was typically 35 to 45% narrower than by G₀W₀ in our tests."], "structure": {"cell": {"a": 13.443, "b": 21.622, "c": 8.993}, "sites": [["Ca", "8a", 0, 0, 0.0067], ["H", "16b", 0.0112, 0.2666, 0.1728], ["H", "16b", 0.0635, 0.3166, 0.437], ["H", "16b", 0.0368, 0.0528, 0.5545], ["H", "16b", 0.0666, 0.3392, 0.0051], ["H", "16b", 0.0854, 0.3757, 0.6792], ["H", "16b", 0.0744, 0.1497, 0.1684], ["H", "16b", 0.0882, 0.1428, 0.7039], ["H", "16b", 0.1149, 0.499, 0.1481], ["H", "16b", 0.0903, 0.4796, 0.8426], ["H", "16b", 0.1119, 0.1271, 0.8959], ["C", "16b", 0.0425, 0.0226, 0.6521], ["C", "16b", 0.0509, 0.2438, 0.2617], ["C", "16b", 0.0787, 0.27, 0.3999], ["C", "16b", 0.0837, 0.1819, 0.2593], ["C", "16b", 0.1182, 0.4193, 0.6459], ["C", "16b", 0.1098, 0.1074, 0.7843], ["C", "16b", 0.1214, 0.4738, 0.7326], ["O", "16b", 0.0374, 0.0589, 0.7848]], "relaxed_in": "r²SCAN+rVV10", "starting_structure": "a measured one from the Crystallography Open Database"}, "values": {"refractive_index_at_long_wavelengths": 1.69, "electronic_permittivity": 2.85, "refractive_index_at_589_nm": 1.72, "refractive_index_at_589_nm_by_polarisation": {"along a": 1.67, "along b": 1.75, "along c": 1.73}, "birefringence_at_long_wavelengths": 0.072, "birefringence_at_589_nm": 0.08, "abbe_number": 34, "onset_of_direct_absorption_at_1_per_μm_eV": 5.07, "onset_above_band_gap_eV": 0.06, "onset_of_direct_absorption_at_10_per_μm_eV": 5.25, "direct_absorption_at_589_nm_per_μm": 0, "efficiency_of_an_ideal_solar_cell_0.5_μm_thick_by_direct_absorption_percent": 0.0}, "ground_state": {"method": "r²SCAN+rVV10", "program": "dft", "energy_above_hull_meV_per_atom": 217, "magnetic_order": "none"}, "notes_on_the_results": {"notes": ["Every transition is moved up by 0.83 eV, which makes the least direct gap 5.04 eV, as in HSE06. The band gap in HSE06 is 5.01 eV, and without phonons nothing is absorbed between the two.", "The transition across r²SCAN+rVV10's least direct gap, at Γ, is weak: its Kane energy 2|p|²/m is 0.12 eV, as a mean over polarisations (0.36 along a, 0.00 along b and 0.00 along c). The first transition at that point whose mean Kane energy is 1 eV or more lies 1.00 eV higher.", "Some polarisation reaches 1 per μm at 5.04 eV, and at 5.13 eV all of them do, a spread of 0.09 eV. By axis, it is first reached at 5.04 eV along a, 5.10 eV along b and 5.13 eV along c.", "Up to 12 eV, the mean ε₂, smoothed by 0.1 eV, has peaks of 1.7 at 5.5 eV, 3.3 at 6.8 eV and 2.3 at 8.6 eV.", "The remaining notes are on the crystal's structure and ground state.", "Its volume ends 7% smaller than in the measured structure from which it began. The calculation leaves out thermal and zero-point expansion."]}, "run_times": {"this_property": ["HSE06 single point with band energies (74 atoms, 15 k-points, bands at 5 k-points): 1.8 min on 32 vCPUs (Intel Xeon).", "r²SCAN+rVV10 single point with independent-particle optics (74 atoms, 32 k-points, 275 bands, k·p interpolation between the k-points): 79 s on 16 vCPUs (Intel Xeon).", "r²SCAN+rVV10 single point with independent-particle optics (74 atoms, 32 k-points, 1 k-point for the optics, 118 empty bands): 65 s on 16 vCPUs (Intel Xeon).", "Together these used 97 vCPU-minutes."]}}